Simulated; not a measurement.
{"formula": "Ce2Rh3Be", "space_group": "R-3m", "property": "orbital make-up of the electronic states", "method": {"name": "r²SCAN, with Löwdin's projections of the states", "program": "our DFT code", "known_error": "In our tests on 61 crystals, our DFT code and VASP agreed within 0.05 eV on a centre and 1 point on a share nine times in ten, but another choice of orbitals often changes a share by 10 to 60% of itself, and typically moves a centre by 0.1 eV, or by 0.3 for an early metal's d and 0.7 for a metal's p."}, "notes": ["Our DFT code projects the states on free atoms' orbitals, made orthogonal by Löwdin's method, and our own script averages over energy, so counts and shares are approximate.", "A shell's centre is the mean energy of the middle 80% of its filled states, over all its element's atoms, and its marks are the means around their 10% and 90% points. Its count includes its share of the bonds, so a formally empty shell has one too.", "Energies are from the Fermi level, and states are counted down to −12 eV, or −17 for Ce 5d. A shell may have gaps between its marks, so its centre is a mean and needn't be a level. Weight in a distant band can pull a mark far out, and the centre too.", "Densities of states are of both spins, and are converged to about 5%, except beside narrow peaks and in dips. Those at the Fermi level are averaged over about 0.1 eV, so beside a steep edge they take in its tail.", "The rest of the states lies in shells that aren't named, such as most elements' outer s, or in no orbital, as between the atoms. Most metals' empty p shells aren't projected on, so their neighbours' counts and shares take in part of that weight.", "The d shell of Ce is wide enough to take in part of the neighbours' states, so its weight in the filled states and at the Fermi level can be too high.", "These states are calculated without spin–orbit coupling, which would split Ce 4f.", "The remaining notes are on the crystal's structure and ground state.", "r²SCAN leaves the 4f electron of trivalent Ce at the Fermi level, which can make an insulator a metal. A partly filled 4f shell has several states in r²SCAN, and a calculation can end in one that is up to 0.1 eV per atom above the lowest.", "r²SCAN can give a metal moments that are too large, or that the real one lacks, and can choose the wrong order."], "caution": "The crystal's structure or ground state is in some doubt; see the notes after the results.", "structure": {"cell": {"a": 5.607, "c": 11.174}, "sites": [["Ce", "6c", 0, 0, 0.3685], ["Rh", "9d", 0.5, 0, 0.5], ["Be", "3a", 0, 0, 0]], "relaxed_in": "r²SCAN", "starting_structure": "a calculated one from the Alexandria database"}, "values": {"filled_shells": {"Ce 5d": {"electrons_per_atom": 2.4, "centre_eV": -2.89, "lower_mark_eV": -4.7, "upper_mark_eV": -0.6}, "Ce 4f": {"electrons_per_atom": 1.1, "centre_eV": -1.04, "lower_mark_eV": -3.1, "upper_mark_eV": -0.1}, "Rh 4d": {"electrons_per_atom": 8.2, "centre_eV": -2.8, "lower_mark_eV": -4.4, "upper_mark_eV": -1.4}}, "states_at_the_fermi_level_per_eV_per_atom": 0.76, "mean_states_per_eV_per_atom_in_ranges_from_the_fermi_level": {"−1.5 to 0 eV": 0.68, "−0.3 to 0 eV": 0.87, "0 to 0.3 eV": 1.06, "0 to 1.5 eV": 3.0}, "shares_at_the_fermi_level_percent": {"Ce 4f": 54, "Ce 5d": 18, "Rh 4d": 11, "the rest": 16}, "states_at_the_fermi_level_per_eV_per_atom_of_its_element": {"Ce 5d": 0.42, "Ce 4f": 1.24, "Rh 4d": 0.17}}, "ground_state": {"method": "r²SCAN", "program": "our DFT code", "energy_above_hull_meV_per_atom": 0, "magnetic_order": "ferromagnetic", "kind_of_order_is_decided_in_this_method": false}, "notes_on_the_results": {"notes": ["Within 1.5 eV of the Fermi level the density of states, per eV and atom and averaged over about 0.1 eV, is highest (4.99) at +0.75 eV. It stays above half of that from +0.38 to +1.38 eV. Within 1.5 eV of the Fermi level it is lowest (0.39) at −0.90 eV.", "The remaining notes are on the crystal's structure and ground state.", "The magnetic order is undecided, since the lowest states are too close to rank with confidence."]}, "run_times": {"this_property": ["Our DFT code, r²SCAN single point with density of states (6 atoms, 8×8×8 k-mesh, 15×15×15 k-mesh for the density of states, spin-polarised): 57 s on 16 vCPUs (Intel Xeon)."]}}